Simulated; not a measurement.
{"formula": "TeO2", "space_group": "P4_12_12", "property": "point defect", "of": {"defect": "interstitial Te"}, "method": {"name": "DD-RSH-CAM supercell at one k-point, with the atoms held where r²SCAN left them after a search in PBEsol, and corrected for its size", "program": "VASP 6.6.1, with our DFT code for the band gap and the permittivities, and pydefect 0.10.1 for the correction", "known_error": "This sort of defect wasn't checked systematically, but donors' levels deeper than 0.1 eV were 0.4 eV from measured ones on average, and anion vacancies' 0.2 eV."}, "notes": ["Charges from +4 to −2 were calculated, in a supercell of 48 atoms whose images lie 9.7 Å apart. There, at one mean-value k-point, away from Γ, VASP relaxed 27 defect structures with PBEsol, and then, with r²SCAN, the best at each charge that the defect held. A relaxation stops, often at its first step in the second functional, once it is predicted to gain under 4 meV more in the first or 8 meV in the second, and that gain is counted. One that runs out of steps may have up to 50 meV left. The size correction (after Kumagai and Oba) uses a static permittivity of 20 to 24 by axis.", "Only the nearest neighbours are listed, so longer bonds may be left out.", "In our tests on nine oxides of Zn, Cd or main-group metals, DD-RSH-CAM's gap was always wider than the measured one, by 0.7 eV on average. So this gap may be too wide, and levels may lie nearer one edge or both than is given.", "The remaining notes are on the crystal's structure and ground state.", "The gap in r²SCAN is typically 20 to 30% too narrow, by our tests."], "caution": "Some of these results are doubtful; see the notes after them.", "values": {"host_band_gap_eV": 4.91, "stable_charges": [4, 2, 0, -2], "transition_levels": [{"charges": "+4/+2", "above_valence_band_eV": 2.3, "below_conduction_band_eV": 2.6}, {"charges": "+2/0", "above_valence_band_eV": 3.36, "below_conduction_band_eV": 1.55}, {"charges": "0/-2", "above_valence_band_eV": 3.62, "below_conduction_band_eV": 1.29}]}, "structure": {"cell": {"a": 4.845, "c": 7.704}, "sites": [["Te", "4a", 0.0299, 0.0299, 0], ["O", "8b", 0.1388, 0.262, 0.184]], "relaxed_in": "r²SCAN", "starting_structure": "a measured one from the Crystallography Open Database"}, "ground_state": {"method": "r²SCAN", "program": "our DFT code", "energy_above_hull_meV_per_atom": 0, "magnetic_order": "none"}, "notes_on_the_results": {"notes": ["From another starting structure this defect rearranged the whole cell, so a lower form exists, its energies are upper limits, and its levels may be wrong.", "VASP then ran DD-RSH-CAM on eight of the defect's structures and on the perfect cell, with the atoms held. Those are the states that were stable in r²SCAN or might become so, and the hybrid hasn't tested any other charge. The valence-band top is the perfect cell's highest level, moved by r²SCAN's step from its k-point to the true top, and the gap of 4.9 eV is DD-RSH-CAM's by our DFT code. These values leave out spin–orbit coupling, which narrows the ground state's gap by 0.09 eV. DD-RSH-CAM's share of exact exchange falls from 100% at short range to 20% at long range, which is the inverse of the crystal's electronic permittivity, and is half way between at 0.4 Å.", "As the Fermi level rises through the gap, the defect's charge goes from +4 to +2, then 0, then −2. (+4/+2) lies 2.30 eV above the valence-band top and 2.60 eV below the conduction-band bottom. It takes more than one electron at once (negative U), and there the charge +3 lies 0.79 eV higher. (+2/0) lies 3.36 eV above the valence-band top and 1.55 eV below the conduction-band bottom. It takes more than one electron at once (negative U), and there the charge +1 lies 0.57 eV higher. (0/−2) lies 3.62 eV above the valence-band top and 1.29 eV below the conduction-band bottom. It takes more than one electron at once (negative U), and there the charge −1 lies 0.60 eV higher.", "Counting from the valence-band top, the study from r²SCAN's energies, in HSE06's gap of 4.2 eV, has (+4/+2) at 1.69 eV; (+2/0) at 2.67 eV; (0/−2) at 3.14 eV. That puts (+4/+2) 2.47 eV, (+2/0) 1.48 eV and (0/−2) 1.02 eV below HSE06's conduction-band bottom.", "At a charge of +4, it has 3 O at 1.90 to 1.98 Å, and one Te atom has moved 0.8 Å away from it. At a charge of +2, it has 3 O at 1.89 to 2.25 Å, and one Te atom has moved 1.5 Å away from it. At a charge of 0, it has 2 O at 2.02 to 2.34 Å, and one Te atom has moved 1.2 Å away from it. At a charge of −2, it has 2 O at 2.06 to 2.21 Å, and one Te atom has moved 1.2 Å away from it.", "At a charge of 0, DD-RSH-CAM leaves a force of 1.7 eV/Å, net of any in the perfect cell, on an atom, so that state might gain up to some tenths of an eV by relaxing.", "At a charge of +4, 0 and −2 at least one starting structure didn't settle, or rearranged the whole cell, and is left out.", "Another form of this crystal is 1 meV per atom lower, so this one may be unstable to a distortion that this supercell can't hold."]}, "run_times": {"this_property": ["Our DFT code, r²SCAN DFPT permittivity and Born charges with their ground state (12 atoms, 75 k-points, 75-point k-mesh for the density and further k-points of its own for the field's response): 7 s on 16 vCPUs (AMD EPYC).", "Our DFT code, RPA@r²SCAN dielectric matrix at one q-point with its ground state (12 atoms, 4 k-points, 754 empty bands, 150 eV screening cutoff): 12 s on 16 vCPUs (AMD EPYC).", "Our DFT code, DD-RSH-CAM single point (12 atoms, 32 k-points): 20 s on 16 vCPUs (AMD EPYC).", "Our DFT code, DD-RSH-CAM's screened stand-in single point with band energies (12 atoms, 32 k-points, bands at 2 k-points): 33 s on 16 vCPUs (AMD EPYC).", "Our DFT code, r²SCAN single point (12 atoms, 75 k-points): 4 s on 4 vCPUs (AMD EPYC).", "Our DFT code, HSE06 single point with band energies (12 atoms, 32 k-points, bands at 2 k-points): 31 s on 16 vCPUs (Intel Xeon).", "Our DFT code, r²SCAN single point with band energies (12 atoms, 108 k-points, bands at 4 k-points): 9 s on 4 vCPUs (Intel Xeon).", "Our DFT code, r²SCAN DFPT Γ-point phonons, permittivity and Born charges with their ground state (12 atoms, 75 k-points, 75-point k-mesh for the density and further k-points of its own for the field's response): 18 s on 16 vCPUs (AMD EPYC).", "pydefect, finite-size charge corrections, 38 runs: 2 to 3 s each on 4 vCPUs, summing to 80 s.", "Its runs, timed or not, include those on the perfect crystal, and the semilocal search for the defect's structures."]}}